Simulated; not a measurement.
{"formula": "AuGaTe2", "space_group": "Ibam", "property": "optical response and colour of a metal", "method": {"name": "r²SCAN+rVV10", "program": "dft", "known_error": "In our tests on 21 metals, its reflectance near 633 nm missed the measured one by 4 percentage points in the median, but by 19 to 28 in copper, TiN and AuAl₂, and in an earlier test by 38 in VN."}, "notes": ["The spectrum is that of independent particles, without local fields or spin–orbit coupling. The free electrons' damping isn't calculated, but taken as 0.1 eV. The transitions between bands are smeared by 0.1 eV, and their lifetimes, which would smooth peaks and dips, are left out.", "A reflectance is a flat surface's at normal incidence, and the colour is that of its mirror reflection in daylight. They and ε are means over polarisations. The film is free-standing and has that mean ε, and the sunlight is AM1.5G. The sphere is far smaller than the wavelength, and a value for a range is a mean over photon energy.", "r²SCAN+rVV10 puts the filled d bands of Au too high, so any transitions from them begin too low, in a true metal by some tenths of an eV. Local fields would change ε most for light polarised perpendicular to its layers."], "caution": "Some of these results are doubtful; see the notes after them.", "structure": {"cell": {"a": 7.193, "b": 9.606, "c": 6.633}, "sites": [["Au", "4c", 0, 0, 0], ["Ga", "4b", 0.5, 0, 0.25], ["Te", "8j", 0.2017, 0.347, 0]], "relaxed_in": "r²SCAN+rVV10", "starting_structure": "a guess, made by putting other elements into another crystal's structure, and relaxing or resizing it with learned potentials"}, "values": {"unscreened_plasma_energy_of_free_electrons_eV": null, "polarisation_of_plasmon_and_onset": "none, as they are those of the mean ε", "lowest_plasmon_eV": null, "interband_onset_eV": null, "reflectance_percent": {"450 nm": 41, "550 nm": 38, "633 nm": 37, "650 nm": 37}, "permittivity_at_633_nm": {"ε1": 15, "ε2": 5.3}, "interband_ε2": {"0.5 eV": 0.73, "0.75 eV": 0.54, "1 eV": 0.49, "1.25 eV": 0.54, "1.5 eV": 1.2, "2 eV": 5.3, "3 eV": 12, "5 eV": 10}, "colour_CIELAB": {"L*": 68, "a*": -1, "b*": -3, "C*": 4}, "sunlight_absorbed_by_an_opaque_piece_percent": 64, "daylight_through_a_10_nm_film_percent": 40, "width_of_hyperbolic_range_eV": 0.0, "absorption_of_a_small_sphere_in_water_um2_per_um3": {"400 to 700 nm": 5.9, "700 to 1350 nm": 0.51}, "mean_interband_ε2_from_800_to_2500_nm": 0.64}, "ground_state": {"method": "r²SCAN+rVV10", "program": "dft", "energy_above_hull_meV_per_atom": 3, "magnetic_order": "none"}, "notes_on_the_results": {"notes": ["In this method it is a semimetal, whose few free carriers depend on how the Fermi level is smeared. Their plasma energy comes out about 0.2 eV (0.1 along a, 0.1 along b and 0.3 along c), which is too rough to count as a value, and the plasmon gets none either.", "Up to 8 eV, the mean ε₂ of the transitions between bands has a local peak of 16 at 4.0 eV. It is already over 1 at 0.3 eV, the lowest energy that is looked at, so no onset is given. But it falls under 1 higher up. Counting only energies below 5 eV, it stays there longest from 0.36 eV, and that stretch ends at 1.45 eV.", "At 633 nm, depending on the polarisation, it reflects 36% along a, 35% along b and 39% along c, a contrast of 4 points.", "The absorption of a small sphere of it in water has no strong, clear peak between 0.5 and 5 eV, but rises to 44 μm² per μm³ by 5 eV. The sphere's plasmon needs ε₁ near −3.5 and a small ε₂.", "From 4.23 eV to 5.63 eV, ε₁ is negative for one polarisation and positive for another. But to count as hyperbolic it has to be larger in size than ε₂ in both, and no such range is 0.05 eV wide. Within that stretch it comes nearest at 5.46 eV, where ε is −1.8 + 11i along a, 2.0 + 12i along b and −0.52 + 9.2i along c.", "The remaining notes are on the crystal's structure and ground state.", "The ground state's bands, in r²SCAN+rVV10, touch or overlap only slightly, and that functional can close a real gap."]}, "run_times": {"this_property": ["r²SCAN+rVV10 single point with independent-particle optics (8 atoms, 288 k-points, 63 empty bands, k·p interpolation between the k-points): 32 min on 4 vCPUs (AMD EPYC)."]}}